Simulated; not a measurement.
{"step": "CH3NC(CH3)O* → CH3C(O)NCH2* + H*", "face": "Co(0001)", "about": "Part of a network of reactions for the thermal atomic layer deposition of Co on itself. The slab was cut from the crystal at rev-vdW-DF2's lattice (a = 2.478, c = 4.003 Å), and is 6.0 Å thick, with its lowest 50% of atoms held. It's a magnet in rev-vdW-DF2, with up to 1.7 μB on an atom, and the learned potentials that proposed its structures take no spin. In rev-vdW-DF2's tests of this slab with Cl, CO and an adatom, a finer k-mesh than the energies' moved an energy of adsorption by up to 0.02 eV (1.2%), a wider cell (where the site was the same) by 0.01 eV (0.7%), and more held layers by 0.02 eV (0.9%), where the percentages are of those energies' mean size. r²SCAN+rVV10 makes the clean slab a stronger magnet than rev-vdW-DF2 does (1.80 μB an atom against 1.67), and can stand apart on it: counted from CH₄ and H₂, it puts a C atom 0.67 eV higher, against at most 0.13 on the pure metals without spin.", "method": "Plane-wave PAW DFT in our DFT code. rev-vdW-DF2 made the structures and vibrations, from starts that learned potentials proposed, and r²SCAN+rVV10, optB88-vdW and RPBE are single points on those structures. optB88-vdW is close kin to rev-vdW-DF2, so their agreement shows little, and RPBE has no dispersion, so it binds large fragments too weakly. A star marks what is adsorbed. Each fragment is alone in its cell on a clean face, where a film that grows is crowded and rough. Energies are electronic, with no zero-point energy unless they say so. The slab is Co64, with its lowest 32 atoms held, in a cell of 0.85 nm² by 22.5 Å, with a dipole correction. Its k-mesh is 2×2 shifted for structures and 3×3 shifted for energies, which are extrapolated from a Gaussian smearing of 0.2 eV. Each energy had a search for lower electronic states. rev-vdW-DF2's also tested for a magnet, and the other methods have spin only where it found one. Wavenumbers are with the slab held still, so by the reduced mass the stretch of a bond to one of its atoms is too low, by up to about half where that atom is much the lighter. Reactants and products are each at their lowest found, and apart, from runs that aren't among those timed here. Atoms count as bonded within 1.22 times the sum of their covalent radii plus 0.1 Å, and hollows of different stacking aren't told apart.", "search": "The learned potential PET-MAD began 18 scans and 40 guesses with the bonds half made, and refined the lowest, which it also tried at 24 other places. Another learned potential climbed from 32 copies of the lowest tops. DFT tried 2 of the lowest paths, and a lower one may exist. Moves between sites and conformers are taken to be faster than the step. One calculator jumped between all these structures, which is the likely cause of any warning on its trajectory's energy.", "known_errors": ["Against 15 barriers of small molecules on Ru, Rh, Ir and NiAl, derived from measurements (three are those of functionals that match molecular beams, one of them RPBE), the mean absolute error was 0.41 eV (46% of the mean size) in rev-vdW-DF2, 0.50 (55%) in r²SCAN+rVV10, 0.35 (39%) in optB88-vdW and 0.16 (18%) in RPBE. On average rev-vdW-DF2 put the 7 from the gas 0.56 eV (77%) too low, the 5 splittings on the surface 0.29 eV (31%) too low and the 3 recombinations 0.28 eV (22%) too high. In rev-vdW-DF2, 29 differences between them of over 0.2 eV (0.87 on average) were 58% off, and 86% had the right sign. So rev-vdW-DF2 missed our pass mark (0.2 eV and 25%, with differences under 50% off and 85% right in sign). RPBE met it. Trends between faces are barely tested. No measured case had a halogen, a precursor or a large ligand, or was on Mo or a silicide.", "A random 162 steps were searched again on PET-MAD alone, about three times as hard and from another seed. In rev-vdW-DF2 its top was over 0.1 eV lower (about 14% of a typical barrier) in 24, and that much higher in 11. Only 10 of the lower ones were converged saddles that lead to the products, and those were at most 0.5 eV lower.", "As a test of the program alone, VASP made r²SCAN+rVV10 single points on the same structures for 1099 steps of smaller fragments without spin. Its barriers differed from our DFT code's by a mean 0.004 eV (0.6% of their mean size), and by at most 0.03."], "outcome": "The top is a saddle that was converged on DFT's forces, with a negative curvature along its mode. DFT relaxations from its two sides gave the structures before and after it. Those could stop at 0.05 eV/Å, so either may be a shelf and no true minimum.", "top_above_the_reactants_eV": {"rev-vdW-DF2": 0.68, "r²SCAN+rVV10": 0.85, "optB88-vdW": 0.79, "RPBE": 0.86, "range": "0.18 eV, 23% of their mean size (0.17 eV without RPBE)"}, "reaction_energy_eV": {"rev-vdW-DF2": 0.01, "r²SCAN+rVV10": 0.21, "optB88-vdW": 0.09, "RPBE": 0.21, "range": "0.20 eV, 154% of their mean size (0.20 eV without RPBE)", "signs": "too near zero to tell"}, "rates": {"about": "By transition-state theory, at kT/h over the highest in free energy of the top and the two sides, with no tunnelling, diffusion or count of equivalent paths. Where two fragments meet, a constant is per site, and is to be multiplied by both coverages. The adsorbate's atoms vibrate harmonically on a rigid slab, with imaginary modes and those under 50 cm⁻¹ raised to that, which understates the entropy of what is loosely bound.", "°C": [200, 300, 400], "forward": {"rev-vdW-DF2_zero_point_change_to_the_top_eV": -0.17, "rev-vdW-DF2_prefactor_over_the_top_at_300_°C_per_s": "4.2e+12", "log10_rate_constant_per_s": {"rev-vdW-DF2": [7.1, 8.1, 8.8], "r²SCAN+rVV10": [5.3, 6.6, 7.6], "optB88-vdW": [6.0, 7.2, 8.0], "RPBE": [5.2, 6.6, 7.5], "range": [1.9, 1.5, 1.3], "range_without_RPBE": [1.8, 1.5, 1.2]}}, "backward": {"rev-vdW-DF2_zero_point_change_to_the_top_eV": -0.02, "rev-vdW-DF2_prefactor_over_the_top_at_300_°C_per_s": "1.2e+13", "log10_rate_constant_per_s": {"rev-vdW-DF2": [6.1, 7.4, 8.3], "r²SCAN+rVV10": [6.4, 7.6, 8.5], "optB88-vdW": [5.8, 7.1, 8.0], "RPBE": [6.4, 7.6, 8.5], "range": [0.6, 0.5, 0.5], "range_without_RPBE": [0.6, 0.5, 0.5]}}}, "in_rev-vdW-DF2": {"apart": {"CH3NC(CH3)O*": "N to 2 Co; O to 1 Co", "CH3C(O)NCH2*": "C to 1 Co; N to 2 Co; O to 1 Co", "H*": "H to 3 Co"}, "along_the_path": {"before": {"eV_against_the_top_on_the_structures_mesh": -0.68, "parting_C1–H4_Å": 1.11, "bonded": "N to 2 Co; O to 1 Co"}, "top": {"eV_against_the_top_on_the_structures_mesh": 0.0, "parting_C1–H4_Å": 1.54, "bonded": "C to 1 Co; H to 1 Co; N to 2 Co; O to 1 Co"}, "after": {"eV_against_the_top_on_the_structures_mesh": -0.47, "parting_C1–H4_Å": 2.41, "bonded": "C to 1 Co; H to 3 Co; N to 2 Co; O to 1 Co"}}, "at_the_top": {"bonds_to_the_slab_Å": {"C1–Co(s)": [2.12], "H4–Co(s)": [1.55], "N5–Co(s)": [2.04, 2.07], "O11–Co(s)": [2.01]}, "own_bonds_Å": {"C1–N5": 1.45, "N5–C6": 1.36, "C6–C7": 1.5, "C6–O11": 1.26}, "bader_charge_e": -0.71, "bader_charges_e": {"C1": 0.18, "N5": -1.14, "C6": 1.26, "C7": 0.02, "O11": -1.13}, "work_function_eV": {"clean": 5.21, "with_it": 4.01}, "d_band_centre_of_the_bonded_atoms_when_clean_eV": -1.39, "moment_of_the_cell_μB": {"clean": 106.89, "with_it": 106.04}, "largest_move_of_a_slab_atom_Å": 0.12, "wavenumbers_cm-1": "987i 56 125 132 138 158 226 260 282 340 463 541 581 592 762 841 983 1005 1075 1103 1169 1307 1349 1399 1409 1428 1495 1770 2915 2949 2977 3003 3071", "structure_Å": "C1 0.00 0.00 2.10; H2 0.80 -0.16 2.85; H3 -0.95 -0.40 2.48; H4 0.81 -1.02 1.29; N5 -0.07 1.38 1.66; C6 -0.02 2.43 2.53; C7 0.07 2.18 4.01; H8 1.02 1.68 4.26; H9 0.03 3.14 4.54; H10 -0.74 1.53 4.35; O11 -0.05 3.61 2.10; Co(s) -0.06 -0.59 0.07; Co(s) -1.29 1.59 0.05; Co(s) 1.18 1.61 0.02; Co(s) -0.07 3.83 0.10"}}, "run_times": ["a search for a fragment's poses with the learned potential PET-MAD (75 atoms): 771 s on 16 vCPUs (AMD EPYC).", "a search for a step's saddles with the learned potential PET-MAD (75 atoms): 1,217 s on 16 vCPUs (AMD EPYC).", "rev-vdW-DF2 search for a saddle and its ends in our DFT code, with the learned potential PET-MAD choosing the steps (75 atoms): 2,615 s on 16 vCPUs (Intel Xeon).", "rev-vdW-DF2 relaxation of a slab in our DFT code (64 atoms): 82 s on 16 vCPUs (Intel Xeon).", "rev-vdW-DF2 single point on a slab in our DFT code, with a search for lower electronic states, 3 runs (64 to 75 atoms): 138 to 471 s each on 16 vCPUs (AMD EPYC, Intel Xeon).", "r²SCAN+rVV10 single point on a slab in our DFT code, with a search for lower electronic states, 2 runs (64 to 75 atoms): 241 to 646 s each on 16 vCPUs (AMD EPYC, Intel Xeon).", "optB88-vdW single point on a slab in our DFT code, with a search for lower electronic states, 2 runs (64 to 75 atoms): 175 to 277 s each on 16 vCPUs (AMD EPYC, Intel Xeon).", "RPBE single point on a slab in our DFT code, with a search for lower electronic states, 2 runs (64 to 75 atoms): 124 to 510 s each on 16 vCPUs (AMD EPYC, Intel Xeon).", "searches for saddles and their ends with a learned potential, and not DFT (75 atoms): 22 s on one shared H100.", "rev-vdW-DF2 force constants of an adsorbate by finite differences in our DFT code, 2 runs (75 atoms): 1,168 to 2,305 s each on 16 vCPUs (Intel Xeon)."]}